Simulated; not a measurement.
{"formula": "BaWF5", "space_group": "C2/c", "property": "altermagnetism and spin splitting", "method": {"name": "r²SCAN+U (U = 3 eV on W)", "program": "dft", "known_error": "Its classing of a given order agreed with a second analysis for all 137 antiferromagnets in our tests, and r²SCAN overstated the largest splitting by 40% in the one metal that we set against photoemission (Yang et al., arXiv:2405.12575)."}, "notes": ["These values belong to the calculated collinear order, which may well not be the real one, and another order would have others.", "The remaining notes are on the crystal's structure and ground state.", "The gap in r²SCAN+U may be too narrow, but a U on Mo or W can also open a gap in a crystal that is really a metal.", "The magnetic orders were compared without spin–orbit coupling, which is strong on W, and can change which is lowest.", "r²SCAN+U can choose the wrong magnetic order, or give one to a crystal that really has none."], "caution": "Some of these results are doubtful; see the notes after them.", "values": {"is_altermagnet": true, "largest_spin_moment_within_a_sphere_μB": 1.47, "wave_type": "d", "mean_splitting_in_the_top_1_eV_of_filled_states_eV": 0.009, "mean_splitting_in_the_bottom_1_eV_of_empty_states_eV": 0.004, "largest_splitting_in_those_filled_states_eV": 0.039, "is_clearly_below_other_sorts_of_order": false, "best_other_order_less_best_altermagnet_meV_per_magnetic_atom": 0.0}, "structure": {"cell": {"a": 10.052, "b": 7.317, "c": 8.261, "beta": 114.71}, "sites": [["Ba", "4e", 0, 0.4583, 0.25], ["W", "4a", 0, 0, 0], ["F", "4e", 0, 0.0737, 0.25], ["F", "8f", 0.0097, 0.2822, 0.9743], ["F", "8f", 0.2232, 0.0234, 0.6134]], "relaxed_in": "r²SCAN+U (U = 3 eV on W)", "starting_structure": "a calculated one from the Alexandria database"}, "ground_state": {"method": "r²SCAN+U", "program": "dft", "energy_above_hull_meV_per_atom": 109, "magnetic_order": "antiferromagnetic"}, "notes_on_the_results": {"notes": ["In the calculated order, spins are opposed in all of the W–W pairs at 4.13 Å. The real crystal's pattern can be another.", "It is an altermagnet, of d-wave type. No translation or inversion takes one spin's atoms to the other's, but a twofold rotation does. So the two spins' bands are split, with a sign that changes across two surfaces through Γ. Of the orders that were searched, the best that isn't an altermagnet lies within 0.5 meV per W of it, which is too close to rank. That compares the best order of each sort on the structure and k-points of the search's rougher runs, and so leaves out what each gains by relaxing. The two oppose about the same shares of the near pairs of spins, so a list of orders by those shares may show them as one. An order that alternates from cell to cell is no altermagnet. For each of the 5 distinct ways to double the cell, the one that is most like this order was also run, with no atom moved from this order's own relaxed structure. The lowest of those, which alternates across the (100) planes, lies within 0.5 meV per W of it, which is too close to rank. The energy that is given for the best other order counts the lowest of the doubled cells too.", "The splittings leave out spin–orbit coupling, and are between each band and the same band of the other spin at its k-point. A mean splitting is over a mesh of 251 k-points that is skewed to keep off the planes where symmetry allows no splitting. The largest splitting found in the top 1 eV of the filled states is 0.039 eV, between −0.05 and −0.01 eV from the valence top, at the zone-boundary point k = (0.5, 0.5, 0). Bands are paired in order of energy, which understates a splitting where they cross. Here k is in the reciprocal axes of the conventional cell. Spin–orbit coupling can quench or turn the moments of W, so the real order is unsure.", "The remaining notes are on the crystal's structure and ground state.", "Another structure of this formula, one built by analogy with a form of BaCrF₅, in space group P2_12_12_1, lies 48 meV per atom below the crystal.", "The lowest calculated mixture of competing phases rests on the fitted energy of W, with which that metal's compounds are usually off by 0.1 eV for each of its atoms, and seldom by over 0.3. Alloys and other metal-rich compounds of W are left out in r²SCAN+U, and one of them might lower the mixture."]}, "run_times": {"this_property": ["r²SCAN+U single point with band energies (14 atoms, 144 k-points, bands at 125 k-points, spin-polarised): 26 s on 16 vCPUs (AMD EPYC).", "r²SCAN+U single point, 6 runs (spin-polarised): from 14 s (14 atoms, 96 k-points) to 35 s (28 atoms, 48 k-points) on 16 vCPUs (AMD EPYC), summing to 2.5 min.", "Together these used 47 vCPU-minutes."]}}